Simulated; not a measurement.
{"formula": "Fe2Co2Al7", "space_group": "C2/m", "property": "plasma frequency and Fermi velocity", "method": {"name": "r²SCAN", "program": "The DFT code and BoltzTraP2 26.3.1", "known_error": "In our tests on 28 metals, its plasma frequencies missed the measured ones by 13% in the median and were mostly too high, most of all in the magnets Fe and FeSn, at 1.7 and 2.6 times the measured."}, "notes": ["BoltzTraP2 interpolated the bands from 1048 irreducible k-points. The sums over the Fermi surface are at 300 K, without spin–orbit coupling. The plasma frequency is Drude's, unscreened. All electrons are taken to have one mean free path λ, which isn't calculated. Correlations that make electrons heavier are left out.", "These are the figures of the magnetic order that is given, and can change much with that order.", "The remaining notes are on the crystal's structure and ground state.", "r²SCAN puts the magnetic metals Cr, Fe and Co too low in energy beside many of their compounds, so one that has been made can seem unstable, most of all where that element is among its competing phases.", "r²SCAN can give a metal moments that are too large, or that the real one lacks, and can choose the wrong order."], "values": {"plasma_frequency_eV": 3.42, "rms_fermi_velocity_1e5_m_per_s": 5.53, "resistivity_times_mean_free_path_1e-16_ohm_m2": 27.9, "lowest_plasma_frequency_eV": 3.25, "highest_plasma_frequency_eV": 3.59, "resistivity_times_mean_free_path_along_best_axis_1e-16_ohm_m2": 25.0, "resistivity_times_mean_free_path_along_worst_axis_1e-16_ohm_m2": 31.4, "spin_polarisation_of_current_percent": 95}, "structure": {"cell": {"a": 6.109, "b": 7.569, "c": 6.447, "beta": 102.41}, "sites": [["Fe", "4i", 0.3866, 0, 0.6331], ["Co", "4g", 0, 0.2928, 0], ["Al", "2c", 0, 0, 0.5], ["Al", "4i", 0.1827, 0, 0.9303], ["Al", "8j", 0.2109, 0.2996, 0.6966]], "relaxed_in": "r²SCAN", "starting_structure": "a calculated one from the Alexandria database"}, "ground_state": {"method": "r²SCAN", "program": "dft", "energy_above_hull_meV_per_atom": 53, "magnetic_order": "ferromagnetic"}, "notes_on_the_results": {"notes": ["The plasma frequency is 3.59 eV at 14° from [10−1], 3.42 at 17° from [101] and 3.25 along b, with a root mean square of 3.42.", "The resistivity times λ is 25.0 × 10⁻¹⁶ Ω m² at 7° from [10−1], 28.2 at 11° from [101] and 31.4 along b, with a harmonic mean of 27.9.", "The mean plasma frequency is 3.38 eV for the majority spin and 0.53 eV for the minority spin, which add in squares. In these sums the two spins have 0.12 and 0.07 states per eV and atom, with root-mean-square velocities of 6.85 and 1.40 × 10⁵ m/s. With one relaxation time, the current's spin polarisation is 95%, in favour of the majority spin."]}, "run_times": {"this_property": ["r²SCAN single point with band energies, 6 runs (11 atoms, 768 k-points, spin-polarised): from 24 s (bands at 144 k-points) to 39 s (bands at 524 k-points) on 16 vCPUs (AMD EPYC), summing to 3.3 min.", "BoltzTraP2, band interpolation and Boltzmann transport, 3 runs (11 atoms): from 9 s (9 bands, 144 irreducible k-points) to 16 s (10 bands, 1,048 irreducible k-points) on 4 vCPUs (Intel Xeon), summing to 39 s.", "Together these used 55 vCPU-minutes."]}}